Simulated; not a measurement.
{"formula": "Cu(IO3)2", "space_group": "P2_1", "property": "piezoelectric response", "method": {"name": "r²SCAN, from the Berry phases and stresses of strained cells, the Born charges and the vibrations at Γ, at 0 K, with those charges from Berry phases, and with the electronic permittivity in HSE06, in its magnetic order", "program": "dft", "known_error": "In our tests of r²SCAN on three crystals like wurtzite, d₃₃ was 2 to 20% from the measured one, and a soft crystal's coefficients, or those whose electrons' and atoms' parts largely cancel, can be much further off; none of those tests was on a magnet."}, "notes": ["Perturbation theory here doesn't take r²SCAN with spin, so the electronic permittivity, on which k² and g rest in part, is HSE06's. In our tests HSE06's electronic permittivity was 5% below the measured one in MnO, and 7 to 25% below PBEsol+U's in four oxides.", "The coefficients are the independent ones of one domain, in Voigt's notation, with x along a and y in the plane of a and b. e is for a held strain, and d for a free crystal. Both change sign in the inverted crystal.", "The values leave out spin–orbit coupling.", "The remaining notes are on the crystal's structure and ground state.", "r²SCAN can choose the wrong magnetic order, or give one to a crystal that really has none."], "caution": "The crystal's structure or ground state is in some doubt; see the notes after the results.", "structure": {"cell": {"a": 5.598, "b": 5.124, "c": 9.278, "beta": 96.77}, "sites": [["Cu", "2a", 0.2193, 0, 0.2457], ["I", "2a", 0.2573, 0.0842, 0.9018], ["I", "2a", 0.2663, 0.5948, 0.5676], ["O", "2a", 0.0212, 0.7888, 0.6203], ["O", "2a", 0.0893, 0.3176, 0.7761], ["O", "2a", 0.1407, 0.1984, 0.067], ["O", "2a", 0.3477, 0.8019, 0.4189], ["O", "2a", 0.4574, 0.7519, 0.0869], ["O", "2a", 0.4991, 0.725, 0.7052]], "relaxed_in": "r²SCAN", "starting_structure": "a calculated one from the Materials Project"}, "values": {"largest_longitudinal_e_C_per_m2": 1.35, "largest_longitudinal_d_pC_per_N": 45.6, "largest_shear_d_pC_per_N": 40.8, "size_of_hydrostatic_d_pC_per_N": 37.0, "largest_longitudinal_g_mV_m_per_N": 438, "largest_thickness_coupling_k2_percent": 42.1, "largest_shear_thickness_coupling_k2_percent": 30.7, "largest_clamped_film_e31f_C_per_m2": 0.42, "largest_harvesting_figure_GPa": 1.8, "e_C_per_m2": {"e14": 0.13, "e16": 0.77, "e21": 0.8, "e22": 1.15, "e23": 0.86, "e25": 0.16, "e34": 0.8, "e36": -0.05}, "d_pC_per_N": {"d14": 2.8, "d16": 40.8, "d21": -1.1, "d22": 45.6, "d23": -7.5, "d25": 5.5, "d34": 25.7, "d36": -4.1}, "elastic_constants_GPa": {"C11": 82.3, "C12": 23.1, "C13": 33.2, "C22": 31.1, "C23": 33.9, "C33": 92.4, "C44": 31.4, "C55": 30.4, "C66": 18.8, "C15": 14.2, "C25": 1.3, "C35": 7.4, "C46": 1.0}}, "ground_state": {"method": "r²SCAN", "program": "dft", "energy_above_hull_meV_per_atom": 0, "magnetic_order": "antiferromagnetic"}, "notes_on_the_results": {"notes": ["The longitudinal e is largest in size along (x, y, z) = (0.39, 0.77, 0.51), at +1.35 C/m². Of that, +0.02 comes from the electrons with the atoms held, and +1.33 from the atoms' shifts.", "A plate's most nearly longitudinal thickness vibration has a coupling k² of up to 42.1%, with the plate's normal along b. Along it, the static permittivity with the cell held is 6.6, and the stiffness against stretching is 31 GPa. A shear thickness vibration's k² is up to 30.7%, with the normal along a. Its motion is along (x, y, z) = (0.00, 1.00, 0.00), with an e of 0.77 C/m² in size and a stiffness at zero field of 18.8 GPa. The static permittivity along that normal is 8.0.", "In a film that its substrate holds in the plane, the transverse coefficient e₃₁,f, which is the charge on its faces for a stretch in the plane, is up to 0.42 C/m² in size, with the film's normal along b. With that normal, e₃₁,f is −0.42 C/m² for a stretch along (x, y, z) = (−0.29, 0.00, 0.96), against −0.02 for one across that. Of the −0.42, +0.18 comes from the electrons with the atoms held, and −0.60 from the atoms' shifts. The harvesting figure e₃₁,f²/ε is up to 1.8 GPa, with the normal along b, where the film's relative permittivity is 11.3.", "In size, the largest longitudinal d is 45.6 pC/N, along b. The largest voltage coefficient g of a plate with electrodes on its faces, which is d over the free crystal's permittivity, both along its normal, is 438 mV m/N, along b. The largest shear coefficient of any cut is 40.8 pC/N in size, with the field along a, and the shear in a plane that contains the field. The hydrostatic coefficient, which is the polarisation that an equal pressure on all sides gives, is 37.0 pC/N in size. For a field along the polar axis, in whichever sense gives the larger result, the least of the three principal strain coefficients is −8.5 pC/N.", "For comparison, the crystal was relaxed again and calculated wholly in PBEsol, with a U of 7 eV on Cu. Its volume there is 3.6% smaller. Its gap on the k-mesh is then 1.75 eV. That gives a largest longitudinal e of 1.69 C/m² and d of 47.7 pC/N. That relaxation, and any run in PBEsol with phonons or Berry phases, count in this record's times, but not in its values.", "The remaining notes are on the crystal's structure and ground state.", "Without a U, the gap in r²SCAN of a compound with moments on an open d shell can be several times too narrow."]}, "run_times": {"this_property": ["r²SCAN finite-difference Γ-point phonons with their ground state (36 atoms, 50 k-points, spin-polarised): 47 min on 16 vCPUs (Intel Xeon).", "r²SCAN single point with Berry-phase polarisation, 64 runs (36 atoms, spin-polarised): from 43 s (84 k-points) to 5.9 min (112 k-points) on 16 vCPUs, summing to 2.9 h.", "HSE06 single point (36 atoms, 18 k-points, spin-polarised): 65 s on 16 vCPUs (AMD EPYC).", "HSE06 DFPT permittivity and Born charges with their ground state (36 atoms, 18 k-points, further k-points of its own for the field's response, spin-polarised): 19 min on 32 vCPUs (Intel Xeon).", "PBEsol+U single point, 2 runs (36 atoms, 18 k-points, spin-polarised): 34 to 55 s each on 4 vCPUs (AMD EPYC).", "PBEsol+U single point (36 atoms, 84 k-points, spin-polarised): 32 s on 16 vCPUs (AMD EPYC).", "PBEsol+U search for the lowest filling of the orbitals (36 atoms, 9 k-points, spin-polarised, light settings): 68 s on 4 vCPUs (AMD EPYC).", "PBEsol+U relaxation (36 atoms, 18 k-points, spin-polarised, 9 steps): 39 s on 16 vCPUs (AMD EPYC).", "PBEsol+U single point with band energies, 3 runs (36 atoms, 84 k-points, spin-polarised): from 41 s (bands at 11 k-points) to 65 s (bands at 53 k-points) on 16 vCPUs (AMD EPYC), summing to 2.6 min.", "PBEsol+U DFPT Γ-point phonons, permittivity and Born charges with their ground state (36 atoms, 32 k-points, further k-points of its own for the field's response, spin-polarised): 7.3 min on 16 vCPUs (Intel Xeon).", "PBEsol+U single point with Berry-phase polarisation, 9 runs (36 atoms, 84 k-points, spin-polarised): 36 to 82 s each on 16 vCPUs, summing to 8.1 min.", "Together these used 74 vCPU-hours."]}}